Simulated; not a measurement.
{"material": "amorphous Al₂O₃", "defect": "Mg in place of Al", "method": "These results are calculated by density functional theory, in the hybrid HSE06 unless a key names another functional. The film is modelled by 6 periodic cells, with no surface, which were chosen from 8 for a low energy and a wide gap. First the learned potential PET-MAD-S 1.6 quenched them from the melt at about 60 K/ps, with springs to keep hot anions from pairing. r²SCAN then aged each by keeping whichever of over 100 local disturbances lowered it, and r²SCAN+rVV10 relaxed it to zero stress. Plain r²SCAN then relaxed its atoms once more. Each site is a random Al atom of a cell. The film only relaxes about the defect, and isn't melted or annealed with it, so an impurity that was there during growth may be bonded otherwise. Our plane-wave PAW DFT code relaxed each charge at fixed volume and spin, first in r²SCAN (500 eV) from distorted starts and from the neighbouring charges' structures, and then in HSE06 (450 eV) from the best of those, at the k-point (¼, ¼, ¼), with Γ too for the band edges. Spin–orbit coupling and zero-point motion are left out. Charged cells have Kumagai and Oba's correction, and vertical levels that of Gake et al., both in our own code, with the film's dielectric constants from perturbation theory in r²SCAN, at Γ in one to three of its cells.", "known_error": "In our tests, mostly on vacancies, H and main-group guests in oxides and nitrides, a site's thermodynamic level in HSE06 moved by 0.05 eV in VASP at the same structures (root mean square), by 0.2 in a cell four times as large, and by 0.2 with 60% more starts, which moved a mean of six sites by 0.1. Most hardly moved, and a few by 1 eV or more. Those starts moved HSE06's vertical levels by 0.4 eV, and formation energies in both HSE06 and r²SCAN by 0.2, apart from two sites in Si₃N₄. Where we compared them, HSE06's gaps of such cells lay from about 1.5 eV under measured ones (SiO₂ and AlN) to about 1 over (Nb₂O₅), so whether a level near an edge is in a real film's gap isn't settled.", "check_against_measurements": "In HSE06, eleven vertical levels in amorphous oxides were 0.9 eV from measured absorption, photoemission and detrapping energies (root mean square), which misses our bar of 0.6, though an absorption also has the attraction that these leave out. The error in a change was 1.2 eV, against 2.1 for predicting none. HSE06's thermodynamic levels in two silicate glasses failed against redox potentials in melts: under 80% of pairs were in order, and changes were worse than predicting none. A melt compensates each charge and these cells don't, and the errors follow the defect's charge, by about 1 eV for each unit.", "definitions": "A level is the Fermi level at which two relaxed charges are equal in energy, whatever barrier lies between them. A vertical level keeps the atoms of its first charge, and has no attraction between electron and hole. Each method's edges are its own highest filled and lowest empty levels of the same cell with nothing added. They can be tail states, and they and the film's own traps can lie on the miscoordinated atoms that a fast quench leaves. U is the level at which a charge gains an electron less that at which it loses one. It is given only at sites where every carrier is on or beside the defect, and the spin on the Mg changes in both steps with no bond between anions made or broken, so its mean needn't be the difference of the mean levels. A carrier counts as spread if under about half of it lies in a sphere of 15 atoms' volume. So small a cell can't hold a shallow, hydrogen-like state. A state with no unpaired electron is spin-restricted. Each method has its own state of each charge, which is the lowest that it found, except that one with a spread carrier has to be 0.7 eV lower to count, and one with a carrier trapped elsewhere 0.5 eV. Charges that weren't tried can be lower, as the film itself can trap further carriers. A bond is any contact within 0.45 Å of the covalent radii's sum that no third atom bridges at over 80°. Formation energies have the Fermi level at the method's own valence edge, and exchange atoms with hcp Mg and fcc Al. They leave out what the glass itself gained, where undoing the defect shows a gain. If the Mg held all the change, its formal valence would be the charge plus 3. An atom's spin or share is that in its Voronoi cell.", "charges_tried": ["0", "−1"], "site": "6 of 6", "place_angstrom": [2.92, 0.42, 2.65], "bonds_of_the_Al_that_was_there_in_r2scan": "O at 1.74, O at 1.80, O at 1.81, O at 1.81 Å", "the_host_cells_atoms_by_number_of_bonds_in_r2scan": {"Al": {"4": 23, "5": 18, "6": 3}, "O": {"2": 2, "3": 60, "4": 4}}, "structure_before_relaxing_made_from_the_r2scan_host": {"lattice_angstrom": [[10.379, -0.126, -0.168], [-0.122, 10.994, 0.298], [-0.164, 0.294, 10.325]], "positions_angstrom": {"Al1": [9.37, 5.5, 9.98], "Al2": [4.65, 4.14, 8.92], "Al3": [6.24, 9.67, 0.53], "Al4": [5.31, 1.0, 8.33], "Al5": [2.15, 4.43, 6.67], "Al6": [9.16, 10.41, 7.39], "Al7": [10.15, 7.38, 1.06], "Al8": [6.72, 7.25, 6.27], "Al9": [5.57, 5.66, 3.26], "Al10": [0.75, 8.6, 6.04], "Al11": [1.83, 10.7, 7.97], "Al12": [3.55, 9.36, 9.43], "Al13": [1.16, 7.33, 8.89], "Al14": [2.05, 1.73, 5.33], "Al15": [7.47, 1.43, 6.8], "Al16": [10.28, 11.08, 3.56], "Al17": [8.65, 8.2, 3.78], "Al18": [3.04, 5.98, 4.01], "Al19": [3.95, 3.55, 1.84], "Al20": [4.0, 6.62, 7.93], "Al21": [7.67, 2.97, 0.29], "Al22": [0.22, 1.63, 0.87], "Al23": [8.01, 4.48, 5.14], "Al24": [8.55, 0.62, 9.44], "Al25": [1.61, 8.7, 3.57], "Al26": [1.1, 4.72, 2.21], "Al27": [7.91, 8.29, 9.04], "Al28": [9.87, 2.8, 3.22], "Al29": [7.86, 5.78, 2.03], "Al30": [0.35, 6.05, 4.68], "Al31": [4.38, 8.55, 2.34], "Al32": [7.7, 0.39, 2.15], "Al33": [0.78, 10.07, 10.88], "Al34": [10.03, 5.36, 7.37], "Al35": [4.69, 3.72, 5.64], "Al36": [6.99, 10.04, 4.84], "Al37": [2.98, 2.4, 10.17], "Al38": [3.97, 9.02, 6.15], "Al39": [5.11, 0.81, 4.88], "Al40": [5.52, 6.89, 0.17], "Al41": [7.06, 4.31, 7.69], "Al42": [6.58, 2.65, 3.2], "Al43": [0.52, 2.28, 8.1], "O44": [4.55, 5.19, 4.71], "O45": [7.18, 8.22, 4.81], "O46": [6.41, 8.48, 9.95], "O47": [0.77, 9.97, 4.61], "O48": [6.97, 5.53, 6.29], "O49": [1.69, 1.3, 7.05], "O50": [0.57, 3.09, 1.83], "O51": [8.92, 2.34, 10.09], "O52": [8.6, 4.95, 8.4], "O53": [5.81, 9.51, 2.21], "O54": [10.44, 4.52, 3.46], "O55": [5.61, 1.06, 6.58], "O56": [8.2, 3.13, 3.87], "O57": [7.76, 3.13, 6.46], "O58": [5.17, 9.98, 5.28], "O59": [2.89, 7.78, 8.69], "O60": [2.81, 4.63, 2.67], "O61": [3.76, 3.77, 0.11], "O62": [8.71, 7.18, 10.12], "O63": [7.9, 10.87, 6.22], "O64": [0.64, 3.85, 7.33], "O65": [8.39, 4.48, 0.94], "O66": [7.63, 10.67, 0.83], "O67": [3.2, 5.08, 7.87], "O68": [5.5, 3.97, 2.48], "O69": [1.29, 2.3, 9.73], "O70": [0.74, 8.18, -0.24], "O71": [4.92, 7.58, 6.72], "O72": [1.93, 5.6, 5.42], "O73": [5.42, 2.56, 4.56], "O74": [4.33, 7.06, 3.25], "O75": [9.32, 1.2, 2.35], "O76": [6.41, 3.8, 9.38], "O77": [3.05, 9.62, 2.83], "O78": [6.94, 1.99, 1.59], "O79": [3.31, 0.85, 4.36], "O80": [7.06, 1.18, 8.53], "O81": [4.19, 8.06, 0.6], "O82": [9.46, 1.14, 7.66], "O83": [2.98, 3.16, 5.77], "O84": [8.5, 10.0, 3.59], "O85": [2.47, 8.45, 5.41], "O86": [6.21, 6.28, 1.62], "O87": [0.34, 5.85, 1.19], "O88": [2.14, 10.47, 9.74], "O89": [10.05, 7.63, 4.68], "O90": [1.61, 6.89, 3.4], "O91": [10.93, 8.78, 1.91], "O92": [3.58, 1.74, 1.61], "O93": [5.32, 3.91, 7.24], "O94": [10.02, 11.2, 10.48], "O95": [4.12, 2.17, 8.88], "O96": [3.39, 10.0, 7.56], "O97": [0.5, 5.73, 9.14], "O98": [4.87, 10.58, 9.69], "O99": [1.16, 11.48, 2.37], "O100": [6.63, 0.63, 3.67], "O101": [5.1, 6.08, 9.18], "O102": [7.79, 7.94, 7.4], "O103": [0.53, 7.24, 7.24], "O104": [0.4, 9.88, 7.29], "O105": [7.31, 5.49, 3.72], "O106": [0.53, 1.77, 4.43], "O107": [8.49, 9.93, 8.92], "O108": [8.81, 7.24, 2.33], "O109": [9.52, 5.26, 5.68], "Mg110": [2.92, 0.42, 2.65]}}, "gap_in_hse06_ev": 5.28, "gap_in_r2scan_ev": 4.16, "levels": [{"charges": "0/−1", "above_valence_edge_in_hse06_ev": 0.73, "below_conduction_edge_in_hse06_ev": 4.54, "above_valence_edge_in_r2scan_ev": 0.08, "notes_on_hse06": ["Here a carrier lies mainly on the film's atoms beyond the defect's first neighbours at charge 0, in a trap that the film has anyway or that the defect made."]}], "states_in_hse06": [{"charge": "0", "unpaired_electrons": 1, "carriers": "some trapped elsewhere in the film", "lowest_of_the_charges_tried_at_fermi_levels": "below 0.73 eV", "formation_energy_in_r2scan_ev": 2.7, "bonds_of_the_added_Mg": "O at 1.93, O at 1.96, O at 1.97, O at 2.01 Å", "atoms_with_most_spin": [{"atom": "O48", "spin": 0.6, "from_the_added_atom_angstrom": 7.4, "bonds": "Al at 1.83, Al at 1.90, Al at 2.03 Å"}, {"atom": "O93", "spin": 0.32, "from_the_added_atom_angstrom": 6.4, "bonds": "Al at 1.76, Al at 1.85, Al at 1.91 Å"}], "unpaired_electrons_tried_in_either_method": [1], "starts": {"HSE06": 3, "r²SCAN": 8}, "largest_force_ev_per_angstrom": 0.015, "relaxed_positions_of_atoms_that_moved_over_0.15_angstrom": {"Al16": [10.59, 11.16, 3.44], "Al31": [4.28, 8.45, 2.27], "Al33": [0.84, 10.18, 11.09], "Al41": [7.18, 4.22, 7.78], "O53": [5.61, 9.53, 2.18], "O70": [0.83, 8.21, -0.09], "O77": [2.89, 9.37, 2.72], "O79": [3.41, 0.81, 4.48], "O84": [8.23, 9.87, 3.52], "O91": [10.71, 8.81, 2.01], "O92": [3.63, 1.86, 1.45], "O93": [5.45, 4.07, 7.17], "O95": [4.18, 2.28, 8.8], "O99": [1.24, 11.39, 2.12], "O102": [7.7, 7.77, 7.49], "O106": [0.71, 1.79, 4.33], "Mg110": [3.19, 0.33, 2.55]}}, {"charge": "−1", "unpaired_electrons": 0, "lowest_of_the_charges_tried_at_fermi_levels": "above 0.73 eV", "formation_energy_in_r2scan_ev": 2.78, "correction_included_in_hse06_ev": 0.22, "bonds_of_the_added_Mg": "O at 1.93, O at 1.96, O at 1.96, O at 1.99 Å", "unpaired_electrons_tried_in_either_method": [0], "starts": {"HSE06": 1, "r²SCAN": 7}, "largest_force_ev_per_angstrom": 0.018, "relaxed_positions_of_atoms_that_moved_over_0.15_angstrom": {"Al16": [10.57, 11.17, 3.46], "Al31": [4.29, 8.44, 2.28], "Al33": [0.84, 10.18, 11.09], "O53": [5.63, 9.52, 2.19], "O70": [0.84, 8.21, -0.11], "O77": [2.91, 9.37, 2.73], "O79": [3.4, 0.8, 4.51], "O84": [8.27, 9.9, 3.53], "O91": [10.74, 8.8, 2.0], "O92": [3.62, 1.86, 1.51], "O99": [1.23, 11.39, 2.14], "O106": [0.7, 1.8, 4.35], "Mg110": [3.16, 0.33, 2.59]}}]}